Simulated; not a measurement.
{"formula": "Na2PbHgCl6", "space_group": "R3", "property": "spin–orbit splittings at the band edges", "method": {"name": "r²SCAN with spin–orbit coupling", "program": "dft", "known_error": "In our tests on 11 semiconductors with no atom heavier than tellurium, r²SCAN's split-off energies were typically 5% under the measured ones (in Carrier and Wei, arXiv:cond-mat/0403409), while its gaps are usually too narrow, and its spin splittings have had only one test against measurement (Sakano et al., arXiv:1205.3005)."}, "notes": ["The bands, and so the gap, were made self-consistent with spin–orbit coupling, with no atom moved.", "Coordinates of k are in the reciprocal axes of the conventional cell.", "The remaining notes are on the crystal's structure and ground state.", "Without spin–orbit coupling, the gap in r²SCAN+rVV10 of a halide of Tl or Pb is typically about 10% too narrow.", "With spin–orbit coupling a gap in r²SCAN+rVV10 is usually too narrow, so it needn't be nearer the real one than the gap without."], "structure": {"cell": {"a": 6.968, "c": 18.745}, "sites": [["Na", "3a", 0, 0, 0], ["Na", "3a", 0, 0, 0.4965], ["Pb", "3a", 0, 0, 0.1998], ["Hg", "3a", 0, 0, 0.6969], ["Cl", "9b", 0.0144, 0.7112, 0.5991], ["Cl", "9b", 0.0215, 0.345, 0.7614]], "relaxed_in": "r²SCAN+rVV10", "starting_structure": "a calculated one from the Alexandria database"}, "values": {"r²SCAN_gap_without_the_coupling_eV": 2.76, "r²SCAN_gap_with_the_coupling_eV": 2.65, "valence_top_at": "near k = (0, 0.47, 1.05)", "conduction_bottom_at": "near k = (0.49, −0.01, 0.48)", "valence_spin_splitting_meV": 4, "valence_spin_splitting_coefficient_α_eV_Å": 0.07, "conduction_spin_splitting_meV": 12, "conduction_spin_splitting_coefficient_α_eV_Å": 0.26}, "ground_state": {"method": "r²SCAN+rVV10", "program": "dft", "energy_above_hull_meV_per_atom": 44, "magnetic_order": "none"}, "notes_on_the_results": {"notes": ["Without the coupling, neither edge is a threefold level that lies clear of the other bands, so no split-off energy is given.", "Spins at the valence edge: the band's two branches lie 4.1 meV apart. The edge lies 0.033 Å⁻¹ from the zone-boundary point k = (0, 0.5, 1), where time reversal makes them meet, and 1.2 meV higher than the band there. Near that point they part by 2αk, with a linear coefficient α of 0.07 eV Å roughly along [1 3 0], under 0.05 roughly along [3 1 0], and next to nothing at right angles to both. The spins mix Rashba's pattern with a radial one. Their component along any one axis makes up at most 72% of their squared length, with each direction of k weighted by its splitting squared. The points that are equivalent to it, or nearly, have other axes, and over them all the share is 38%. Rashba's pattern makes up 21% of the spins' squared length, with the same weights.", "Spins at the conduction edge: the band's two branches lie 12 meV apart. The edge lies 0.026 Å⁻¹ from the zone-boundary point k = (0.5, 0, 0.5), where time reversal makes them meet, and 3.7 meV lower than the band there. Near that point they part by 2αk, with a linear coefficient α of 0.26 eV Å roughly along [3 1 1], 0.09 roughly along [0 1 0], and next to nothing at right angles to both. The spins mix Rashba's pattern with a radial one. Their component along any one axis makes up at most 89% of their squared length, with each direction of k weighted by its splitting squared. The points that are equivalent to it, or nearly, have other axes, and over them all the share is 45%. Rashba's pattern makes up 26% of the spins' squared length, with the same weights."]}, "run_times": {"this_property": ["r²SCAN single point, 2 runs (10 atoms): 9 s (50 k-points) and 22 s (162 k-points) on 4 vCPUs (Intel Xeon).", "r²SCAN single point with band energies, 3 runs (10 atoms, 50 k-points): from 16 s (bands at 29 k-points) to 25 s (bands at 42 k-points) on 4 vCPUs (Intel Xeon), summing to 58 s.", "r²SCAN+SOC single point with band energies (10 atoms, 50 k-points, with a search for the band edges over many further k-points): 16 s on 16 vCPUs (AMD EPYC).", "Together these used 10 vCPU-minutes."]}}